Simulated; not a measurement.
{"material": "amorphous SiO₂/largely crystalline HfO₂ with an oxide layer of 75% Ca and 25% Nb", "family": "dipole layers between amorphous silica and largely crystalline hafnia", "design": {"dopant": "Nb", "codopant": "Ca", "share": 75}, "added_cations_1e14_per_cm2": {"Ca": 5.44, "Nb": 1.81}, "method": "Learned potentials made this structure. NEP89 quenched the two films, and PET-MAD relaxed them, and then, with every mass set to 25 u, melted the middle of the stack at 5000 K, held it at 3200 K for 4.5 ps, cooled it to 1400 K in 9 ps and then to 100 K, and relaxed it. r²SCAN at 500 eV (PAW, Γ point, dipole correction) then relaxed it for up to 12 steps, towards 0.12 eV/Å. Atoms tagged 0 stayed where the potentials put them, and those tagged 2 moved as one body. The undoped stacks' and crystalline oxides' values were calculated beforehand in the DFT code, with the same PAW files. A threshold shift is the vacuum step of a blank, which is the same stack with a layer of HfO₂, less this stack's.", "check_against_measurements": "This method missed its check: for six elements, differences between mean shifts were 0.32 V off, where 0.25 was allowed and predicting no change gives 0.44. That supports a large change's direction, and not its size. The other quantities are unchecked. No measured shift was compared for Ca. No measured shift was compared for Nb.", "limits": "There is no silicon channel, gate metal or fixed charge, and the layer was put at the interface by hand. The potentials have no explicit long-range electrostatics. PET-MAD's energies favour large dipoles more than r²SCAN's do, so it probably exaggerates differences between layers. The slab's free faces can set its gap. The melt's height is fixed by an assumed volume for each oxide, which the added thickness mostly repeats.", "note": "This is one small glass. Its step scatters from glass to glass by 0.6 to 1.2 V, depending on the layer, so only the mean of many is a prediction. A state's shares are as the DFT code divides it among the atoms, and another division would give other shares.", "zero_of_the_shifts": "The blank only adds HfO₂ to HfO₂, which should shift nothing, yet its vacuum step lies 0.26 ± 0.05 V from that of the stack with no layer, for an unknown cause. So the zero of these shifts is unsure by about that much, and those from the blank were mostly more negative than the measured ones.", "threshold_shift_of_all_cells_V": {"mean": -0.777, "standard_error": 0.077, "cells": 128, "mean_from_the_stack_with_no_layer": -0.513}, "r2SCAN": {"vacuum_step_hafnia_less_silica_eV": -1.539, "slab_gap_eV": 3.958, "highest_filled_state_shares": {"Si": 0.04, "O": 0.94, "Hf": 0.01, "Nb": 0.0, "Ca": 0.01}, "lowest_empty_state_shares": {"Si": 0.01, "O": 0.3, "Hf": 0.06, "Nb": 0.62, "Ca": 0.01}, "threshold_shift_V": -0.863, "largest_force_left_eV_per_angstrom": 0.055, "dopants": {"Ca": {"effective_coordination_number": 4.58, "oxygen_bond_angstrom": 2.338, "share_of_its_oxygens_on_Si": 0.48, "share_of_its_oxygens_on_Hf": 0.52}, "Nb": {"effective_coordination_number": 4.51, "oxygen_bond_angstrom": 1.913, "share_of_its_oxygens_on_Si": 0.3, "share_of_its_oxygens_on_Hf": 0.5}}, "Si_O_Si_bridges": 41, "oxygens_on_one_Si": 14, "O_O_bonds": 0}, "structure_from_the_learned_potentials": {"cell_angstrom": [10.5, 10.5, 29.0], "elements": "Si O O O O O Si Si Si O O Si O O O O Si O Si O O Si Si O O O Si O O Si O O Si Si O Si O Si O O Si Si Si O O O O O Si O O O O O O O O O Si O O O Si O Si O Si O O O Si O Hf Hf Hf O O O O O O O O O O O O Hf Hf Hf O O Hf Hf Hf O Hf Hf O Hf Hf O O O O O Hf O O O Hf Hf O Hf O O O Hf O Hf O O O O O O O O Hf O O O O O O Hf Hf Hf O Hf O O O O O Nb O O Ca O Ca Ca O O O Nb O Ca Ca O Ca O O", "tags": "1110001011101001010110000001010001111000110010010101001010110110100101012222112221122111111211222121212111221111211122122111122222122121222111221111111111111111111", "positions_angstrom": [[7.429, 5.291, 11.221], [8.67, 5.436, 10.029], [4.541, 10.413, 9.752], [1.648, 9.165, 5.666], [3.771, 7.743, 5.288], [7.476, 1.032, 5.929], [2.762, 0.428, 18.942], [8.667, 5.42, 8.342], [8.782, 8.568, 14.245], [0.852, 0.698, 12.438], [6.492, 4.041, 10.749], [5.131, 8.196, 6.075], [1.144, 8.598, 11.858], [7.151, 5.95, 8.222], [3.136, 3.356, 7.232], [9.681, 7.228, 14.164], [9.757, 3.975, 6.32], [7.354, 8.007, 14.847], [4.71, 3.02, 7.204], [3.976, 2.954, 10.999], [2.031, 4.261, 9.417], [0.182, 9.459, 6.282], [2.316, 7.725, 5.984], [6.136, 0.165, 7.951], [9.752, 8.157, 5.945], [8.655, 4.036, 7.509], [6.038, 0.501, 6.392], [2.013, 10.206, 10.035], [9.465, 2.635, 5.515], [2.872, 4.192, 10.824], [4.958, 1.707, 6.266], [1.26, 6.576, 5.565], [10.224, 6.617, 6.13], [3.427, 9.517, 10.386], [2.741, 1.99, 19.623], [5.473, 2.881, 10.301], [9.468, 9.747, 15.146], [5.891, 5.716, 7.234], [1.317, 1.88, 8.533], [0.708, 3.971, 7.037], [6.102, 0.183, 9.572], [4.672, 6.16, 11.992], [0.189, 0.71, 8.692], [9.818, 6.382, 7.701], [8.572, 9.086, 12.665], [0.458, 9.828, 7.858], [9.933, 0.17, 5.566], [6.353, 1.54, 10.429], [9.016, 1.282, 6.283], [1.799, 4.142, 11.995], [6.062, 6.858, 6.059], [10.18, 0.224, 10.186], [9.345, 1.273, 7.903], [4.539, 5.926, 8.125], [3.579, 7.963, 9.88], [2.402, 7.455, 7.595], [1.576, 6.052, 13.99], [9.585, 5.311, 5.392], [0.86, 10.165, 11.221], [3.847, 5.487, 10.767], [4.741, 8.423, 7.646], [3.475, 9.662, 11.995], [2.585, 8.585, 12.834], [5.104, 2.772, 8.748], [7.243, 9.861, 12.099], [5.697, 9.625, 5.569], [1.774, 3.389, 8.102], [8.305, 5.182, 12.564], [5.662, 4.224, 6.634], [6.216, 6.45, 11.487], [3.788, 7.325, 8.402], [7.06, 9.69, 10.474], [4.472, 4.4, 23.272], [7.972, 9.652, 23.29], [6.221, 1.736, 22.175], [7.972, 0.62, 21.898], [9.952, 5.33, 16.47], [4.987, 2.278, 17.653], [6.223, 8.358, 23.659], [4.473, 3.147, 21.687], [7.975, 8.402, 21.705], [9.543, 9.588, 19.102], [7.859, 1.434, 17.996], [6.219, 5.547, 23.705], [6.218, 0.301, 23.711], [6.195, 1.915, 20.126], [0.728, 2.668, 17.522], [0.934, 3.955, 15.988], [6.118, 5.962, 18.413], [5.742, 8.01, 16.068], [6.112, 7.215, 20.047], [4.472, 0.62, 21.89], [9.91, 6.006, 18.423], [0.729, 3.173, 19.445], [4.471, 9.654, 23.287], [0.971, 0.621, 21.891], [0.971, 4.401, 23.277], [7.985, 2.7, 19.523], [4.474, 8.399, 21.703], [4.598, 8.814, 19.677], [7.97, 4.4, 23.275], [4.538, 7.521, 17.976], [2.722, 0.304, 23.708], [0.937, 7.533, 17.971], [6.28, 9.77, 19.983], [9.416, 4.206, 19.203], [2.723, 6.99, 22.184], [9.718, 3.108, 23.65], [9.805, 1.843, 20.049], [5.184, 9.968, 15.649], [4.763, 3.102, 19.353], [0.858, 8.771, 19.606], [9.725, 8.36, 23.661], [7.819, 8.617, 19.468], [6.8, 9.112, 17.577], [2.244, 5.697, 16.453], [7.972, 5.875, 21.892], [9.721, 1.738, 22.179], [3.574, 7.241, 12.619], [9.723, 6.991, 22.185], [2.723, 5.548, 23.705], [8.056, 6.794, 18.394], [6.385, 6.06, 16.472], [9.907, 7.245, 20.102], [1.314, 5.039, 19.009], [2.723, 3.108, 23.643], [0.967, 3.148, 21.693], [9.723, 0.303, 23.712], [2.722, 1.737, 22.174], [7.971, 3.148, 21.69], [2.707, 7.363, 20.016], [9.721, 5.548, 23.705], [0.973, 5.873, 21.891], [4.159, 7.043, 15.303], [0.972, 8.398, 21.703], [6.098, 0.647, 17.245], [0.972, 9.655, 23.286], [6.222, 6.99, 22.183], [6.22, 3.106, 23.644], [2.771, 6.297, 18.28], [2.792, 3.768, 15.012], [6.614, 4.173, 19.091], [4.473, 5.873, 21.886], [2.722, 8.36, 23.657], [4.211, 4.972, 18.776], [5.788, 0.557, 14.106], [2.715, 9.864, 20.182], [5.923, 9.441, 12.94], [2.297, 2.283, 13.267], [0.168, 2.823, 14.625], [9.516, 1.122, 13.687], [0.048, 5.912, 12.343], [4.441, 1.586, 13.657], [1.409, 10.467, 18.197], [4.185, 10.444, 18.306], [3.254, 5.577, 14.54], [2.222, 8.925, 14.31], [0.951, 7.677, 15.543], [9.86, 0.514, 17.323], [6.826, 1.387, 15.482], [8.073, 5.705, 14.88], [4.7, 5.134, 13.271], [7.408, 0.857, 12.812]]}, "structure_after_r2SCAN": {"cell_angstrom": [10.5, 10.5, 29.0], "elements": "Si O O O O O Si Si Si O O Si O O O O Si O Si O O Si Si O O O Si O O Si O O Si Si O Si O Si O O Si Si Si O O O O O Si O O O O O O O O O Si O O O Si O Si O Si O O O Si O Hf Hf Hf O O O O O O O O O O O O Hf Hf Hf O O Hf Hf Hf O Hf Hf O Hf Hf O O O O O Hf O O O Hf Hf O Hf O O O Hf O Hf O O O O O O O O Hf O O O O O O Hf Hf Hf O Hf O O O O O Nb O O Ca O Ca Ca O O O Nb O Ca Ca O Ca O O", "tags": "1110001011101001010110000001010001111000110010010101001010110110100101012222112221122111111211222121212111221111211122122111122222122121222111221111111111111111111", "positions_angstrom": [[7.507, 5.19, 11.206], [8.712, 5.384, 10.008], [4.744, 10.233, 9.914], [1.648, 9.165, 5.666], [3.771, 7.743, 5.288], [7.476, 1.032, 5.929], [3.122, -0.035, 18.855], [8.667, 5.42, 8.342], [8.962, 8.281, 14.142], [0.955, 0.509, 12.462], [6.561, 3.953, 10.731], [5.131, 8.196, 6.075], [1.244, 8.449, 11.79], [7.151, 5.95, 8.222], [3.136, 3.356, 7.232], [9.873, 6.949, 14.084], [9.757, 3.975, 6.32], [7.535, 7.705, 14.716], [4.71, 3.02, 7.204], [4.05, 2.813, 10.997], [2.058, 4.223, 9.433], [0.182, 9.459, 6.282], [2.316, 7.725, 5.984], [6.136, 0.165, 7.951], [9.752, 8.157, 5.945], [8.655, 4.036, 7.509], [6.038, 0.501, 6.392], [2.179, 10.167, 10.088], [9.465, 2.635, 5.515], [2.963, 4.071, 10.796], [4.958, 1.707, 6.266], [1.26, 6.576, 5.565], [10.224, 6.617, 6.13], [3.548, 9.408, 10.474], [3.093, 1.525, 19.52], [5.55, 2.792, 10.279], [9.622, 9.442, 15.076], [5.891, 5.716, 7.234], [1.317, 1.88, 8.533], [0.708, 3.971, 7.037], [6.25, 0.093, 9.561], [4.776, 6.006, 11.937], [0.189, 0.71, 8.692], [9.818, 6.382, 7.701], [8.761, 8.805, 12.56], [0.458, 9.828, 7.858], [9.933, 0.17, 5.566], [6.476, 1.48, 10.364], [9.016, 1.282, 6.283], [1.917, 3.977, 11.982], [6.062, 6.858, 6.059], [10.296, 0.162, 10.19], [9.345, 1.273, 7.903], [4.539, 5.926, 8.125], [3.609, 7.873, 9.909], [2.402, 7.455, 7.595], [1.72, 5.756, 13.965], [9.585, 5.311, 5.392], [0.969, 10.039, 11.199], [3.958, 5.345, 10.703], [4.741, 8.423, 7.646], [3.555, 9.49, 12.09], [2.632, 8.365, 12.823], [5.104, 2.772, 8.748], [7.47, 9.636, 11.975], [5.697, 9.625, 5.569], [1.774, 3.389, 8.102], [8.406, 5.011, 12.52], [5.662, 4.224, 6.634], [6.313, 6.358, 11.453], [3.788, 7.325, 8.402], [7.313, 9.607, 10.339], [4.831, 3.912, 23.161], [8.331, 9.164, 23.18], [6.58, 1.247, 22.065], [8.331, 0.132, 21.787], [10.272, 5.003, 16.397], [5.3, 1.842, 17.544], [6.582, 7.87, 23.549], [4.832, 2.659, 21.577], [8.334, 7.914, 21.594], [9.881, 9.127, 18.99], [8.209, 1.024, 17.852], [6.578, 5.059, 23.594], [6.577, -0.187, 23.601], [6.553, 1.457, 20.007], [1.042, 2.218, 17.396], [1.208, 3.582, 15.903], [6.454, 5.516, 18.286], [5.964, 7.648, 15.988], [6.461, 6.739, 19.932], [4.831, 0.131, 21.779], [10.247, 5.551, 18.362], [1.08, 2.694, 19.329], [4.83, 9.166, 23.176], [1.33, 0.133, 21.78], [1.33, 3.913, 23.167], [8.336, 2.251, 19.41], [4.833, 7.911, 21.593], [4.965, 8.364, 19.582], [8.329, 3.911, 23.165], [4.854, 7.076, 17.879], [3.08, -0.184, 23.597], [1.278, 7.077, 17.917], [6.642, 9.295, 19.95], [9.772, 3.747, 19.117], [3.082, 6.502, 22.074], [10.077, 2.62, 23.54], [10.152, 1.37, 19.93], [5.426, 9.614, 15.554], [5.123, 2.656, 19.249], [1.208, 8.325, 19.519], [10.084, 7.872, 23.55], [8.166, 8.154, 19.371], [7.073, 8.696, 17.504], [2.556, 5.308, 16.368], [8.331, 5.387, 21.781], [10.08, 1.25, 22.069], [3.639, 7.028, 12.587], [10.082, 6.503, 22.075], [3.082, 5.06, 23.594], [8.393, 6.343, 18.278], [6.66, 5.704, 16.347], [10.236, 6.801, 20.009], [1.668, 4.558, 18.908], [3.082, 2.62, 23.532], [1.326, 2.66, 21.583], [10.082, -0.185, 23.601], [3.081, 1.249, 22.063], [8.33, 2.66, 21.58], [3.054, 6.898, 19.927], [10.08, 5.06, 23.595], [1.332, 5.384, 21.781], [4.37, 6.745, 15.202], [1.331, 7.91, 21.593], [6.438, 0.245, 17.119], [1.33, 9.167, 23.176], [6.581, 6.502, 22.073], [6.579, 2.618, 23.534], [3.111, 5.841, 18.202], [2.998, 3.442, 14.855], [6.969, 3.712, 18.932], [4.832, 5.385, 21.776], [3.081, 7.872, 23.547], [4.563, 4.523, 18.684], [5.98, 0.222, 14.006], [3.08, 9.408, 20.103], [6.112, 9.193, 12.743], [2.542, 2.022, 13.106], [0.316, 2.604, 14.535], [9.632, 0.897, 13.727], [0.188, 5.667, 12.285], [4.674, 1.317, 13.599], [1.76, 10.005, 18.127], [4.546, 9.991, 18.223], [3.42, 5.294, 14.447], [2.26, 8.62, 14.311], [1.094, 7.287, 15.543], [10.209, 0.088, 17.236], [7.124, 0.984, 15.351], [8.337, 5.397, 14.824], [4.843, 4.908, 13.146], [7.612, 0.602, 12.714]]}, "run_times": ["melt and quench of 2 cells with the learned potential PET-MAD, 64 runs (163 atoms): 3,437 to 7,328 s each on 4 vCPUs (AMD EPYC).", "r²SCAN relaxation, 128 runs (163 atoms): 124 to 927 s each on 16 vCPUs (AMD EPYC, Intel Xeon).", "HSE06 single point, 4 runs (163 atoms): 582 to 1,084 s each on 16 vCPUs (AMD EPYC, Intel Xeon)."]}